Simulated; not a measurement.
{"material": "monolayer SnS₂ on CoSi₂(111)", "family": "contacts to monolayer semiconductors", "design": {"channel": "SnS2", "contact": "CoSi2", "face": null}, "system": "monolayer SnS₂ on CoSi₂(111)", "channel": "SnS₂", "contact": "CoSi₂", "contact_structure": "fluorite", "contact_face": "(111)", "method": "One unstrained sheet on a slab of the contact, relaxed in r²SCAN+rVV10 by our DFT code, with 0.1 eV of Gaussian smearing, from a structure that the learned potential PET-MAD had chosen and relaxed. The Fermi level and the electrostatic potential are from r²SCAN+rVV10 single points in our DFT code. The work of separation is from r²SCAN+rVV10 single points on the whole and its two parts, in our DFT code. The free sheet's HSE06 band edges, from our DFT code, with corrections for spin–orbit coupling and the k-mesh from r²SCAN+rVV10 in VASP 6.6.1 (our patched build), are placed by the electrostatic potential at the sheet's innermost atoms. The values are the cells' weighted mean. The sheet can shift the work function even of this contact's underside, so that is taken from a single point on each bare slab, with the contact's atoms left in place, in r²SCAN+rVV10 in our DFT code. The change in the vacuum level is counted from that bare underside too, so it includes any change that the sheet makes by moving the contact's top atoms.", "check_against_measurements": {"summary": "Against published spectra of 18 monolayers on clean conductors (such as those of Bruix et al.), hole barriers were 0.20 eV off (root mean square, and 0.64 at worst), and the change from one channel to another 0.13 eV off, while three monolayer transistors' electron barriers (Xing et al. and Liu et al.) were 0.16 to 0.63 eV under the calculated ones. The change from one contact to another is much less sure: in those spectra it was 0.23 eV off, no better than predicting no change (0.20), and in devices, mostly of thicker flakes that were calculated as one sheet, it was 0.34 eV off against 0.42, a gain that rests on one laboratory's series, with only 5 of 14 large calculated changes measured at half their size or more. One more measured contact gave no result, as its relaxation didn't settle. A later comparison, with one spectrum each of MoSSe, WSSe, PtTe₂, phosphorene, arsenene and PbI₂ (such as that of Sakano et al.), was worse: their hole barriers were 0.38 eV off (0.73 for phosphorene), and a change of channel 0.41 eV, against 0.73 for predicting none. Beyond those, only the dichalcogenides of Mo and W, PtSe₂, InSe and GaSe were compared. The other properties, the metallic compounds and most of the other contacts weren't.", "properties": {"electron barrier": {"bar": "missed, with an error of 0.23 eV in a change of contact in spectra, against 0.20 for predicting no change, though it met the bar in devices and, over all the spectra, for a change of channel", "least_change_taken_as_resolved": "0.45 eV"}, "hole barrier": {"bar": "missed, with an error of 0.23 eV in a change of contact in spectra, against 0.20 for predicting no change, though it met the bar in devices and, over all the spectra, for a change of channel", "least_change_taken_as_resolved": "0.45 eV"}}, "failed": {"a barrier's change between two contacts, against spectra": "an error in a change of 0.23 eV, against a bar of 0.40 and 0.20 for predicting no change, though it beat that against devices"}}, "limits": "This is an ideal, clean and static contact to an undoped sheet, unlike a metal that is evaporated straight onto one. The free sheet's edges are moved rigidly, which leaves out the contact's screening of the gap and the mixing of their states. Barriers read from transistors can be far lower. Only pure Fe, Co and Ni have spin, and no charge density wave is looked for, though a contact's free top layer can relax into one. A thin slab's work function and the change in its vacuum level swing with its thickness, and the sheet can settle differently on each slab. Here the two slabs' changes are 0.08 eV apart (1.6% of the work function).", "caution": "Some of these results are doubtful; see the notes after them.", "definitions": "The electron barrier is the sheet's conduction edge less the Fermi level, and the hole barrier the Fermi level less its valence edge. The spacing is between the two facing planes of atoms. The work of separation parts the two without letting either relax.", "free_sheet": {"structure": "1T", "lattice_A": [3.655, 3.655], "ionisation_energy_eV": 7.399, "electron_affinity_eV": 4.935}, "values": {"electron_barrier_eV": 0.014, "hole_barrier_eV": 2.45, "work_function_of_slab_underside_eV": 5.218, "vacuum_level_change_on_adding_sheet_eV": -0.31, "rigid_work_of_separation_J_per_m2": 0.862, "spacing_between_outer_planes_A": 2.195}, "cells": [{"contact_thickness": "9 planes", "contact_strains": [-0.0259, -0.0259], "area_A2": 11.57, "weight": 0.5, "values": {"electron_barrier_eV": 0.041, "hole_barrier_eV": 2.423, "work_function_of_slab_underside_eV": 5.289, "vacuum_level_change_on_adding_sheet_eV": -0.352, "rigid_work_of_separation_J_per_m2": 0.89, "spacing_between_outer_planes_A": 2.182}, "largest_force_eV_per_A": 0.01, "structure_from_learned_potential": {"cell_A": [[3.655, 0.0, 0.0], [-1.828, 3.165, 0.0], [0.0, 0.0, 27.764]], "symbols": ["Sn", "S", "S", "Si", "Co", "Si", "Si", "Co", "Si", "Si", "Co", "Si"], "positions_A": [[1.832, -1.049, 19.304], [1.831, 1.062, 20.764], [3.66, 0.005, 17.816], [-0.001, -0.002, 14.665], [-0.002, 2.108, 13.98], [1.828, 1.054, 13.141], [0.0, 2.11, 11.677], [1.828, 1.055, 10.825], [0.0, 0.0, 9.989], [1.828, 1.055, 8.516], [0.0, 0.0, 7.666], [0.0, 2.11, 7.0]]}, "structure_after_dft": {"cell_A": [[3.655, 0.0, 0.0], [-1.828, 3.165, 0.0], [0.0, 0.0, 27.764]], "symbols": ["Sn", "S", "S", "Si", "Co", "Si", "Si", "Co", "Si", "Si", "Co", "Si"], "positions_A": [[1.841, -1.037, 18.699], [1.84, 1.072, 20.144], [3.669, 0.018, 17.058], [-0.001, 0.0, 14.876], [-0.0, 2.111, 14.129], [1.827, 1.055, 13.406], [0.0, 2.11, 11.85], [1.828, 1.055, 11.096], [0.0, 0.0, 10.26], [1.828, 1.055, 8.76], [0.0, 0.0, 7.961], [0.0, 2.11, 7.232]]}}, {"contact_thickness": "12 planes", "contact_strains": [-0.0259, -0.0259], "area_A2": 11.57, "weight": 0.5, "values": {"electron_barrier_eV": -0.013, "hole_barrier_eV": 2.477, "work_function_of_slab_underside_eV": 5.146, "vacuum_level_change_on_adding_sheet_eV": -0.268, "rigid_work_of_separation_J_per_m2": 0.835, "spacing_between_outer_planes_A": 2.208}, "largest_force_eV_per_A": 0.039, "structure_from_learned_potential": {"cell_A": [[3.655, 0.0, 0.0], [-1.828, 3.165, 0.0], [0.0, 0.0, 30.909]], "symbols": ["Sn", "S", "S", "Si", "Co", "Si", "Si", "Co", "Si", "Si", "Co", "Si", "Si", "Co", "Si"], "positions_A": [[0.015, 2.123, 22.449], [0.015, 4.233, 23.909], [1.842, 3.177, 20.962], [-0.002, -0.002, 17.795], [-0.002, 2.107, 17.113], [1.827, 1.053, 16.273], [0.0, 2.11, 14.809], [1.828, 1.055, 13.963], [0.0, 0.0, 13.134], [1.828, 1.055, 11.66], [0.0, 0.0, 10.823], [0.0, 2.11, 9.988], [0.0, 0.0, 8.517], [0.0, 2.11, 7.666], [1.828, 1.055, 7.0]]}, "structure_after_dft": {"cell_A": [[3.655, 0.0, 0.0], [-1.828, 3.165, 0.0], [0.0, 0.0, 30.909]], "symbols": ["Sn", "S", "S", "Si", "Co", "Si", "Si", "Co", "Si", "Si", "Co", "Si", "Si", "Co", "Si"], "positions_A": [[0.034, 2.144, 21.805], [0.033, 4.254, 23.251], [1.862, 3.2, 20.184], [-0.001, -0.001, 17.976], [-0.0, 2.11, 17.2], [1.827, 1.055, 16.453], [0.0, 2.11, 14.929], [1.828, 1.055, 14.142], [0.0, 0.0, 13.322], [1.828, 1.055, 11.837], [0.0, 0.0, 11.025], [0.0, 2.11, 10.166], [0.0, 0.0, 8.717], [0.0, 2.11, 7.867], [1.828, 1.055, 7.128]]}}], "notes_on_the_results": {"notes": ["in the slab's own method the sheet's conduction edge lies at −0.22 eV from the Fermi level, so with 0.1 eV of smearing electrons enter that band and hold the Fermi level there; the electron barrier uses HSE06's edge with its spin–orbit shift, which lies at +0.23 eV from that one", "some of the sheet's atoms lie about a bond's length from the contact's, so mixed states may lie in its gap"]}, "run_times": ["starting structure from the learned potential PET-MAD, 2 runs (12 to 15 atoms): 20 to 22 s each on 16 vCPUs (AMD EPYC, Intel Xeon).", "r²SCAN+rVV10 relaxation in our DFT code, 3 runs (12 to 15 atoms): 22 to 113 s each on 16 vCPUs (AMD EPYC).", "r²SCAN+rVV10 single point in our DFT code, 2 runs (12 to 15 atoms): 30 s each on 16 vCPUs (AMD EPYC).", "r²SCAN+rVV10 single points on the whole and its two parts in our DFT code, 2 runs (12 to 15 atoms): 23 to 46 s each on 16 vCPUs (AMD EPYC).", "single point in r²SCAN+rVV10, in our DFT code, 2 runs (9 to 12 atoms): 25 to 53 s each on 8 vCPUs (AMD EPYC, Intel Xeon)."]}